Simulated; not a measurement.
{"material": "amorphous Al₀.₇Ca₀.₃O₁.₃₅ on SiGe₃", "family": "amorphous insulators on silicon, germanium and other cubic channels", "design": {"channel": "SiGe3", "host": "Al", "guest": "Ca", "share": 0.3, "nitrogen": 0}, "what": "one periodic stack of amorphous Al₀.₇Ca₀.₃O₁.₃₅ and SiGe₃(001), with two interfaces", "formula": "Al42Ca18Ge64O97Si24", "method": "A stack is periodic, with two abrupt interfaces on SiGe₃(001), and has no native oxide, interlayer, hydrogen or fixed charge. The insulator has just enough extra anions to take the electrons of the faces' cut bonds. The channel is an unstrained, ordered cell of eight atoms, and not a random alloy. The insulator was melted and quenched between the faces by the learned potential PET-MAD, with every mass set to 25 u, under restraints that keep the channel whole, its back bonds free of anions, the anions apart and the film unpolarised. Then r²SCAN relaxed it for up to about eight steps at one k-point, with the channel's inner planes held, and lined up the two sides by the potentials at their atoms. The insulator's edges are medians over 6 cells of the glass alone, which PET-MAD quenched and r²SCAN relaxed. They are from PBE0 with 1/ε∞ of exact exchange, in one snapshot of PET-MAD's zero-point and 300 K vibrations. The channel's edges are HSE06's at r²SCAN's lattice, with the valence edge raised as spin–orbit coupling raises r²SCAN's. The code is our DFT code, but for the channel's lattice and spin–orbit shift and the glass's ε∞, which are VASP's.", "check_against_measurements": {"summary": "This method failed its check, against internal photoemission from one group on 12 channels and photoemission from seven groups on silicon. Between channels, a change in the insulator's conduction edge over the channel's valence edge was 0.68 eV off (root mean square), where 0.5 was allowed and predicting no change gives 0.70. A change of insulator was 0.69 eV off for electrons, against 0.64, and 0.87 for holes, against 0.92. Without silica, both were about twice as far off as predicting no change. Against internal photoemission, the conduction edges of insulators other than silica lay 0.5 eV too low on silicon, on average, and 0.5 eV too high on germanium. Barriers for holes were 0.7 eV too high on average, and Al₂O₃'s and HfO₂'s on silicon 0.9 to 2.3 eV too high. Nine of the alloy channels weren't compared, SiGe among them. The channel's gap, which the barrier for electrons subtracts, is unchecked, as are the density, the permittivity and the bonds.", "properties": {}}, "caveats": ["The potential feels no long-range field, and it sets where the ions near the interface end up, and so the interface's dipole. Melting eight pairs again in r²SCAN moved their mean barriers by up to 0.7 eV, and the standard errors leave that out.", "A stack has a gap if r²SCAN gives it over 0.3 eV at its one k-point. The others are averaged in, and the mean is unsound if they are the majority.", "By our own rule, a cell is partly crystallised if its cations' strongest Bragg peak is over half a perfect crystal's. Glassy ones have 0.15 to 0.4 of it, and some lie between.", "The hybrid's gaps of these glasses can miss those of real films by about 2 eV either way. Silica's is 9.9 eV against a measured 8.9 (Afanas'ev and Stesmans, 2000)."], "this_stack": {"electron_barrier_ev": 2.178, "hole_barrier_ev": 3.872, "r2scan_gap_at_one_k_point_ev": 1.064}, "mean_of_all_stacks": {"electron_barrier_ev": 2.536, "hole_barrier_ev": 3.516, "percent_with_a_gap": 80.0}, "partly_crystallised": false, "strongest_bragg_peak_of_the_cations": 0.153, "mean_atom_of_the_channel_faces": {"bonds_to_insulator_anions": 2.0, "bonds_to_insulator_cations": 0.0, "bonds_along_the_face": 0.0, "share_with_under_four_bonds": 0.062}, "largest_force_left_ev_angstrom": 0.059, "quench_ps": 14.4, "structure_from_learned_potential": {"lattice_angstrom": [[11.229, 0.0, 0.0], [0.0, 11.229, 0.0], [0.0, 0.0, 33.337]], "sites_fractional": [["Ge", 0.9947, 0.9754, 0.4158], ["Ge", 0.2647, 0.2658, 0.4158], ["Ge", 0.0252, 0.5176, 0.4203], ["Ge", 0.2744, 0.7566, 0.4213], ["Ge", 0.4948, 0.9843, 0.4158], ["Ge", 0.767, 0.2711, 0.417], ["Ge", 0.4959, 0.4637, 0.4207], ["Ge", 0.7701, 0.7779, 0.4237], ["Ge", 0.376, 0.1223, 0.3765], ["Ge", 0.3864, 0.6177, 0.3807], ["Ge", 0.8767, 0.1218, 0.3788], ["Ge", 0.8732, 0.6258, 0.3821], ["Si", 0.1292, 0.3824, 0.3763], ["Si", 0.1392, 0.8683, 0.3774], ["Si", 0.6309, 0.3732, 0.3739], ["Si", 0.6386, 0.8793, 0.3768], ["Si", 0.2491, 0.9994, 0.3365], ["Si", 0.255, 0.5033, 0.3372], ["Si", 0.7534, 0.0028, 0.336], ["Si", 0.7517, 0.5043, 0.3373], ["Ge", 0.0031, 0.252, 0.3378], ["Ge", 0.0017, 0.7493, 0.3383], ["Ge", 0.5022, 0.2496, 0.3356], ["Ge", 0.5073, 0.7503, 0.3385], ["Ge", 0.1264, 0.1236, 0.2947], ["Ge", 0.3736, 0.3764, 0.2947], ["Ge", 0.1264, 0.6236, 0.2947], ["Ge", 0.3736, 0.8764, 0.2947], ["Ge", 0.6264, 0.1236, 0.2947], ["Ge", 0.8736, 0.3764, 0.2947], ["Ge", 0.6264, 0.6236, 0.2947], ["Ge", 0.8736, 0.8764, 0.2947], ["Ge", 0.0014, 0.9986, 0.2517], ["Ge", 0.2486, 0.2514, 0.2517], ["Ge", 0.0014, 0.4986, 0.2517], ["Ge", 0.2486, 0.7514, 0.2517], ["Ge", 0.5014, 0.9986, 0.2517], ["Ge", 0.7486, 0.2514, 0.2517], ["Ge", 0.5014, 0.4986, 0.2517], ["Ge", 0.7486, 0.7514, 0.2517], ["Ge", 0.3736, 0.1236, 0.2096], ["Ge", 0.3736, 0.6236, 0.2096], ["Ge", 0.8736, 0.1236, 0.2096], ["Ge", 0.8736, 0.6236, 0.2096], ["Si", 0.1264, 0.3764, 0.2096], ["Si", 0.1264, 0.8764, 0.2096], ["Si", 0.6264, 0.3764, 0.2096], ["Si", 0.6264, 0.8764, 0.2096], ["Si", 0.2486, 0.9986, 0.1684], ["Si", 0.2486, 0.4986, 0.1684], ["Si", 0.7486, 0.9986, 0.1684], ["Si", 0.7486, 0.4986, 0.1684], ["Ge", 0.0014, 0.2514, 0.1684], ["Ge", 0.0014, 0.7514, 0.1684], ["Ge", 0.5014, 0.2514, 0.1684], ["Ge", 0.5014, 0.7514, 0.1684], ["Ge", 0.1264, 0.1236, 0.1263], ["Ge", 0.3736, 0.3764, 0.1263], ["Ge", 0.1264, 0.6236, 0.1263], ["Ge", 0.3736, 0.8764, 0.1263], ["Ge", 0.6264, 0.1236, 0.1263], ["Ge", 0.8736, 0.3764, 0.1263], ["Ge", 0.6264, 0.6236, 0.1263], ["Ge", 0.8736, 0.8764, 0.1263], ["Ge", 0.0015, 0.0004, 0.0801], ["Ge", 0.2463, 0.2525, 0.0807], ["Ge", 0.001, 0.4987, 0.0827], ["Ge", 0.2509, 0.7511, 0.084], ["Ge", 0.4936, 0.0052, 0.0828], ["Ge", 0.7528, 0.251, 0.0822], ["Ge", 0.5056, 0.4976, 0.0814], ["Ge", 0.7516, 0.7492, 0.0825], ["Ge", 0.3612, 0.1201, 0.0368], ["Ge", 0.3713, 0.6238, 0.041], ["Ge", 0.877, 0.1317, 0.0364], ["Ge", 0.8715, 0.6171, 0.0397], ["Si", 0.1303, 0.3865, 0.0386], ["Si", 0.1325, 0.8717, 0.0407], ["Si", 0.6379, 0.379, 0.039], ["Si", 0.6313, 0.8874, 0.0445], ["Si", 0.2311, 0.9945, 0.9933], ["Si", 0.2399, 0.5202, 0.9955], ["Si", 0.7268, 0.0227, 0.0002], ["Si", 0.7688, 0.4877, 0.9927], ["Ge", 0.9857, 0.2885, 0.9938], ["Ge", 0.0248, 0.7232, 0.0014], ["Ge", 0.5183, 0.2352, 0.0017], ["Ge", 0.5058, 0.7599, 0.0066], ["O", 0.1743, 0.3974, 0.7718], ["Al", 0.1867, 0.4059, 0.8293], ["Al", 0.9952, 0.902, 0.503], ["O", 0.6122, 0.4406, 0.549], ["Ca", 0.9904, 0.313, 0.7691], ["O", 0.4232, 0.9887, 0.6708], ["O", 0.2088, 0.7333, 0.5792], ["Al", 0.4512, 0.731, 0.866], ["O", 0.2141, 0.1864, 0.5386], ["Al", 0.1232, 0.1019, 0.5749], ["O", 0.115, 0.0629, 0.9762], ["O", 0.8802, 0.4048, 0.9759], ["O", 0.9903, 0.2407, 0.5027], ["Al", 0.5413, 0.0016, 0.8688], ["Al", 0.2699, 0.9437, 0.9055], ["O", 0.9034, 0.7967, 0.8793], ["Al", 0.9299, 0.3717, 0.4841], ["O", 0.8763, 0.4766, 0.769], ["O", 0.724, 0.706, 0.812], ["Al", 0.7122, 0.9606, 0.7915], ["O", 0.8591, 0.8691, 0.5288], ["O", 0.9275, 0.7091, 0.6285], ["Al", 0.4477, 0.1391, 0.6916], ["Al", 0.3042, 0.619, 0.558], ["O", 0.4448, 0.8005, 0.6101], ["Al", 0.5809, 0.2433, 0.9087], ["O", 0.649, 0.6575, 0.6161], ["Ca", 0.3864, 0.394, 0.6432], ["Al", 0.5567, 0.1005, 0.5086], ["O", 0.0759, 0.6143, 0.8963], ["Al", 0.4926, 0.3772, 0.8329], ["O", 0.4432, 0.7284, 0.8126], ["O", 0.3371, 0.3418, 0.8282], ["Ca", 0.3098, 0.3522, 0.5069], ["O", 0.7014, 0.555, 0.9576], ["O", 0.5937, 0.6734, 0.8814], ["O", 0.6751, 0.2408, 0.5944], ["Ca", 0.5008, 0.5376, 0.9318], ["O", 0.2263, 0.5411, 0.5205], ["O", 0.2501, 0.069, 0.6036], ["O", 0.6805, 0.9564, 0.8868], ["Al", 0.9225, 0.5208, 0.8166], ["Ca", 0.4375, 0.8421, 0.5009], ["Al", 0.669, 0.1284, 0.6321], ["O", 0.5367, 0.7425, 0.9573], ["O", 0.5648, 0.0051, 0.8136], ["O", 0.3524, 0.6395, 0.8915], ["O", 0.4652, 0.1238, 0.7433], ["O", 0.9934, 0.8559, 0.7377], ["O", 0.0231, 0.4976, 0.4749], ["O", 0.8171, 0.5297, 0.856], ["O", 0.1383, 0.6187, 0.9837], ["Al", 0.7834, 0.0546, 0.9126], ["Al", 0.4884, 0.6085, 0.7802], ["Al", 0.1501, 0.6414, 0.4851], ["O", 0.6898, 0.0627, 0.5314], ["O", 0.1988, 0.0896, 0.8972], ["Ca", 0.0493, 0.798, 0.6746], ["O", 0.8115, 0.6281, 0.5421], ["Al", 0.2274, 0.5509, 0.7714], ["O", 0.4454, 0.6732, 0.5427], ["Ca", 0.0019, 0.7108, 0.5673], ["Al", 0.7612, 0.4889, 0.5573], ["O", 0.8025, 0.1422, 0.6607], ["Al", 0.3466, 0.1346, 0.5681], ["O", 0.4087, 0.8965, 0.8738], ["O", 0.4351, 0.0448, 0.5376], ["O", 0.9622, 0.6844, 0.8049], ["Al", 0.217, 0.5739, 0.8793], ["O", 0.7247, 0.1041, 0.7684], ["O", 0.693, 0.8772, 0.7466], ["O", 0.3737, 0.3669, 0.4383], ["O", 0.212, 0.5669, 0.8246], ["O", 0.7255, 0.1971, 0.9115], ["Al", 0.5578, 0.3027, 0.567], ["O", 0.6937, 0.2469, 0.4624], ["Ca", 0.0206, 0.9673, 0.8517], ["Al", 0.3256, 0.8896, 0.6997], ["O", 0.9997, 0.9906, 0.6654], ["Al", 0.1085, 0.1395, 0.4958], ["O", 0.8369, 0.019, 0.5921], ["O", 0.6211, 0.9846, 0.6145], ["O", 0.8917, 0.8742, 0.44], ["O", 0.5675, 0.1974, 0.6647], ["O", 0.4944, 0.2843, 0.9522], ["O", 0.8858, 0.3661, 0.4329], ["O", 0.7013, 0.7456, 0.4695], ["Al", 0.9176, 0.0733, 0.632], ["Ca", 0.7286, 0.7737, 0.9276], ["O", 0.8029, 0.3883, 0.5164], ["O", 0.9632, 0.7683, 0.9556], ["O", 0.5738, 0.4777, 0.4658], ["O", 0.0196, 0.1675, 0.6064], ["Ca", 0.8465, 0.1824, 0.5495], ["O", 0.1402, 0.6279, 0.4305], ["Ca", 0.3605, 0.3126, 0.7573], ["Al", 0.8511, 0.774, 0.831], ["Al", 0.5768, 0.1422, 0.7795], ["O", 0.1531, 0.6661, 0.7477], ["Ca", 0.8505, 0.0272, 0.72], ["O", 0.0602, 0.0194, 0.5353], ["O", 0.3756, 0.5242, 0.7583], ["O", 0.811, 0.4746, 0.6068], ["Al", 0.0693, 0.1158, 0.9287], ["O", 0.0411, 0.2658, 0.9435], ["O", 0.5419, 0.4839, 0.6663], ["Ca", 0.9814, 0.4311, 0.902], ["O", 0.6196, 0.1147, 0.9911], ["O", 0.8486, 0.9214, 0.8128], ["Ca", 0.1725, 0.1128, 0.6665], ["O", 0.326, 0.2386, 0.6859], ["O", 0.941, 0.0647, 0.9034], ["O", 0.3357, 0.5711, 0.6092], ["O", 0.5821, 0.6501, 0.7381], ["O", 0.6415, 0.8158, 0.5509], ["Al", 0.6436, 0.3672, 0.495], ["O", 0.3083, 0.9383, 0.9569], ["O", 0.7589, 0.5886, 0.6807], ["O", 0.5321, 0.3757, 0.8835], ["O", 0.2092, 0.2148, 0.4621], ["O", 0.7752, 0.9675, 0.9588], ["O", 0.258, 0.7895, 0.666], ["Al", 0.0666, 0.7637, 0.7747], ["O", 0.5759, 0.7881, 0.6766], ["Al", 0.5213, 0.8971, 0.6423], ["O", 0.4858, 0.1358, 0.886], ["O", 0.412, 0.2741, 0.5837], ["O", 0.0198, 0.4015, 0.8315], ["O", 0.2779, 0.7376, 0.4743], ["O", 0.0521, 0.0122, 0.4645], ["Al", 0.7572, 0.7541, 0.5184], ["O", 0.42, 0.8453, 0.7381], ["Al", 0.7195, 0.9517, 0.5667], ["O", 0.1933, 0.4157, 0.8838], ["Al", 0.6756, 0.5923, 0.8448], ["Al", 0.3051, 0.7265, 0.6215], ["O", 0.0549, 0.7566, 0.5031], ["O", 0.215, 0.9821, 0.7181], ["O", 0.0177, 0.1146, 0.7499], ["Al", 0.0923, 0.98, 0.7504], ["O", 0.3191, 0.4662, 0.9607], ["O", 0.5388, 0.0195, 0.4646], ["Ca", 0.3234, 0.276, 0.9035], ["Ca", 0.3607, 0.9042, 0.7978], ["Al", 0.8039, 0.6179, 0.6304], ["O", 0.1453, 0.8559, 0.893], ["Ca", 0.7892, 0.6417, 0.7479], ["Al", 0.5672, 0.8051, 0.7296], ["O", 0.5619, 0.5156, 0.8164], ["O", 0.1406, 0.8983, 0.7949], ["Ca", 0.7071, 0.373, 0.659], ["O", 0.5453, 0.2808, 0.7967], ["Al", 0.0305, 0.7566, 0.908], ["Al", 0.5482, 0.7152, 0.58], ["O", 0.3983, 0.8672, 0.4301], ["O", 0.5352, 0.258, 0.5153], ["Al", 0.6046, 0.6245, 0.6728]]}, "structure_after_r2scan": {"lattice_angstrom": [[11.229, 0.0, 0.0], [0.0, 11.229, 0.0], [0.0, 0.0, 33.337]], "sites_fractional": [["Ge", 0.9881, 0.9768, 0.4168], ["Ge", 0.2581, 0.2672, 0.4164], ["Ge", 0.018, 0.5185, 0.4201], ["Ge", 0.2659, 0.7584, 0.422], ["Ge", 0.4883, 0.9832, 0.4167], ["Ge", 0.7595, 0.2719, 0.4178], ["Ge", 0.4881, 0.4646, 0.4211], ["Ge", 0.7676, 0.7795, 0.4239], ["Ge", 0.3716, 0.1232, 0.3778], ["Ge", 0.38, 0.6197, 0.382], ["Ge", 0.8709, 0.1228, 0.3799], ["Ge", 0.8685, 0.6266, 0.3822], ["Si", 0.1249, 0.3831, 0.3769], ["Si", 0.1335, 0.8711, 0.3784], ["Si", 0.6249, 0.374, 0.3747], ["Si", 0.6343, 0.8809, 0.3779], ["Si", 0.2472, 0.9989, 0.3366], ["Si", 0.2532, 0.5024, 0.3373], ["Si", 0.7511, 0.0015, 0.3361], ["Si", 0.7488, 0.5029, 0.3372], ["Ge", 0.0008, 0.251, 0.3379], ["Ge", 0.9998, 0.7492, 0.3382], ["Ge", 0.4999, 0.2479, 0.3357], ["Ge", 0.505, 0.7492, 0.3387], ["Ge", 0.1264, 0.1236, 0.2947], ["Ge", 0.3736, 0.3764, 0.2947], ["Ge", 0.1264, 0.6236, 0.2947], ["Ge", 0.3736, 0.8764, 0.2947], ["Ge", 0.6264, 0.1236, 0.2947], ["Ge", 0.8736, 0.3764, 0.2947], ["Ge", 0.6264, 0.6236, 0.2947], ["Ge", 0.8736, 0.8764, 0.2947], ["Ge", 0.0014, 0.9986, 0.2517], ["Ge", 0.2486, 0.2514, 0.2517], ["Ge", 0.0014, 0.4986, 0.2517], ["Ge", 0.2486, 0.7514, 0.2517], ["Ge", 0.5014, 0.9986, 0.2517], ["Ge", 0.7486, 0.2514, 0.2517], ["Ge", 0.5014, 0.4986, 0.2517], ["Ge", 0.7486, 0.7514, 0.2517], ["Ge", 0.3736, 0.1236, 0.2096], ["Ge", 0.3736, 0.6236, 0.2096], ["Ge", 0.8736, 0.1236, 0.2096], ["Ge", 0.8736, 0.6236, 0.2096], ["Si", 0.1264, 0.3764, 0.2096], ["Si", 0.1264, 0.8764, 0.2096], ["Si", 0.6264, 0.3764, 0.2096], ["Si", 0.6264, 0.8764, 0.2096], ["Si", 0.2486, 0.9986, 0.1684], ["Si", 0.2486, 0.4986, 0.1684], ["Si", 0.7486, 0.9986, 0.1684], ["Si", 0.7486, 0.4986, 0.1684], ["Ge", 0.0014, 0.2514, 0.1684], ["Ge", 0.0014, 0.7514, 0.1684], ["Ge", 0.5014, 0.2514, 0.1684], ["Ge", 0.5014, 0.7514, 0.1684], ["Ge", 0.1264, 0.1236, 0.1263], ["Ge", 0.3736, 0.3764, 0.1263], ["Ge", 0.1264, 0.6236, 0.1263], ["Ge", 0.3736, 0.8764, 0.1263], ["Ge", 0.6264, 0.1236, 0.1263], ["Ge", 0.8736, 0.3764, 0.1263], ["Ge", 0.6264, 0.6236, 0.1263], ["Ge", 0.8736, 0.8764, 0.1263], ["Ge", 0.0015, 0.9993, 0.081], ["Ge", 0.2462, 0.2503, 0.0814], ["Ge", 0.0004, 0.4979, 0.0833], ["Ge", 0.2506, 0.7498, 0.0847], ["Ge", 0.4927, 0.0041, 0.0831], ["Ge", 0.7526, 0.2495, 0.0828], ["Ge", 0.5051, 0.4972, 0.0825], ["Ge", 0.7514, 0.7478, 0.0837], ["Ge", 0.3577, 0.1167, 0.0365], ["Ge", 0.3673, 0.6184, 0.042], ["Ge", 0.8751, 0.1268, 0.0369], ["Ge", 0.8681, 0.6152, 0.0406], ["Si", 0.1273, 0.3819, 0.0397], ["Si", 0.1283, 0.8674, 0.0418], ["Si", 0.6336, 0.3761, 0.0404], ["Si", 0.6304, 0.8835, 0.0456], ["Si", 0.2234, 0.9895, 0.9946], ["Si", 0.2338, 0.5156, 0.9971], ["Si", 0.7226, 0.0193, 0.0018], ["Si", 0.7632, 0.4837, 0.9954], ["Ge", 0.9806, 0.2848, 0.9959], ["Ge", 0.0206, 0.7205, 0.0028], ["Ge", 0.5155, 0.2325, 0.0038], ["Ge", 0.5013, 0.7565, 0.0085], ["O", 0.1583, 0.3877, 0.7741], ["Al", 0.1708, 0.3967, 0.8312], ["Al", 0.9792, 0.908, 0.5038], ["O", 0.6001, 0.4436, 0.5497], ["Ca", 0.9717, 0.3036, 0.7715], ["O", 0.4085, 0.9867, 0.6723], ["O", 0.1955, 0.7407, 0.5801], ["Al", 0.4363, 0.7225, 0.8682], ["O", 0.2004, 0.191, 0.5392], ["Al", 0.1095, 0.1078, 0.5755], ["O", 0.1071, 0.0586, 0.978], ["O", 0.8742, 0.3997, 0.9788], ["O", 0.9784, 0.2473, 0.5041], ["Al", 0.5284, 0.9942, 0.8702], ["Al", 0.2581, 0.9374, 0.9068], ["O", 0.8906, 0.7901, 0.8806], ["Al", 0.9185, 0.3774, 0.4844], ["O", 0.8599, 0.4701, 0.7703], ["O", 0.7082, 0.7008, 0.814], ["Al", 0.6972, 0.9527, 0.7921], ["O", 0.8431, 0.8774, 0.5316], ["O", 0.9155, 0.7096, 0.6287], ["Al", 0.4374, 0.138, 0.6916], ["Al", 0.2892, 0.6258, 0.5582], ["O", 0.432, 0.803, 0.6104], ["Al", 0.5688, 0.236, 0.9099], ["O", 0.6358, 0.6608, 0.6148], ["Ca", 0.3664, 0.3991, 0.643], ["Al", 0.5454, 0.1031, 0.5092], ["O", 0.0622, 0.6072, 0.8988], ["Al", 0.4773, 0.3691, 0.8344], ["O", 0.4253, 0.7196, 0.8151], ["O", 0.3215, 0.3322, 0.8305], ["Ca", 0.2913, 0.3599, 0.5063], ["O", 0.6953, 0.5499, 0.9599], ["O", 0.579, 0.6652, 0.8834], ["O", 0.6613, 0.2447, 0.5956], ["Ca", 0.4912, 0.5294, 0.9337], ["O", 0.2083, 0.5487, 0.5216], ["O", 0.2373, 0.0729, 0.6036], ["O", 0.667, 0.9487, 0.8888], ["Al", 0.9063, 0.5143, 0.8178], ["Ca", 0.4191, 0.8513, 0.5018], ["Al", 0.6634, 0.1248, 0.6315], ["O", 0.5295, 0.7351, 0.9592], ["O", 0.5504, 0.9979, 0.8151], ["O", 0.338, 0.6309, 0.8937], ["O", 0.4523, 0.122, 0.7435], ["O", 0.9794, 0.8489, 0.7377], ["O", 0.0119, 0.5029, 0.4753], ["O", 0.8013, 0.523, 0.8574], ["O", 0.1328, 0.6148, 0.9859], ["Al", 0.7715, 0.0475, 0.9135], ["Al", 0.4713, 0.6009, 0.7827], ["Al", 0.1334, 0.6481, 0.4853], ["O", 0.6777, 0.0671, 0.5326], ["O", 0.188, 0.0833, 0.8993], ["Ca", 0.0347, 0.801, 0.6737], ["O", 0.8005, 0.6328, 0.5438], ["Al", 0.211, 0.5415, 0.7735], ["O", 0.4303, 0.6789, 0.5428], ["Ca", 0.9934, 0.7081, 0.568], ["Al", 0.7484, 0.4928, 0.5577], ["O", 0.7928, 0.1507, 0.6628], ["Al", 0.3333, 0.1394, 0.5681], ["O", 0.396, 0.8886, 0.8759], ["O", 0.422, 0.0496, 0.5381], ["O", 0.9465, 0.6777, 0.8062], ["Al", 0.2025, 0.5656, 0.8812], ["O", 0.7095, 0.0964, 0.7696], ["O", 0.6771, 0.8698, 0.7473], ["O", 0.3649, 0.3697, 0.4396], ["O", 0.1964, 0.5574, 0.8267], ["O", 0.7138, 0.19, 0.912], ["Al", 0.5444, 0.3062, 0.5676], ["O", 0.6874, 0.2495, 0.4638], ["Ca", 0.0063, 0.962, 0.8521], ["Al", 0.3117, 0.8886, 0.7014], ["O", 0.9869, 0.9942, 0.6662], ["Al", 0.0955, 0.1452, 0.4963], ["O", 0.8174, 0.0347, 0.5949], ["O", 0.612, 0.9797, 0.6164], ["O", 0.8872, 0.876, 0.4426], ["O", 0.5593, 0.1898, 0.6649], ["O", 0.4895, 0.2807, 0.9543], ["O", 0.8777, 0.3688, 0.4334], ["O", 0.7, 0.7435, 0.4695], ["Al", 0.9073, 0.0834, 0.6337], ["Ca", 0.7167, 0.7681, 0.9285], ["O", 0.7918, 0.3937, 0.5171], ["O", 0.9564, 0.7646, 0.9573], ["O", 0.5638, 0.4801, 0.4666], ["O", 0.011, 0.1748, 0.6086], ["Ca", 0.8312, 0.1897, 0.5493], ["O", 0.1288, 0.6327, 0.4311], ["Ca", 0.3461, 0.3053, 0.7587], ["Al", 0.8364, 0.7678, 0.8323], ["Al", 0.562, 0.1352, 0.7805], ["O", 0.1371, 0.6556, 0.7495], ["Ca", 0.835, 0.0248, 0.721], ["O", 0.0421, 0.0261, 0.5368], ["O", 0.3594, 0.5149, 0.7611], ["O", 0.7986, 0.4763, 0.6071], ["Al", 0.0582, 0.1088, 0.9304], ["O", 0.0294, 0.2588, 0.9452], ["O", 0.5272, 0.4836, 0.6639], ["Ca", 0.9679, 0.4243, 0.9036], ["O", 0.616, 0.1118, 0.9932], ["O", 0.8334, 0.9149, 0.8141], ["Ca", 0.1645, 0.1114, 0.6667], ["O", 0.3158, 0.2382, 0.6862], ["O", 0.9299, 0.0573, 0.905], ["O", 0.3193, 0.5762, 0.6095], ["O", 0.5647, 0.6452, 0.7424], ["O", 0.6296, 0.8197, 0.5505], ["Al", 0.6328, 0.3695, 0.4955], ["O", 0.2984, 0.9309, 0.9582], ["O", 0.7416, 0.5919, 0.6801], ["O", 0.5169, 0.3675, 0.8851], ["O", 0.1973, 0.2207, 0.4629], ["O", 0.7665, 0.9626, 0.9601], ["O", 0.2441, 0.7895, 0.6673], ["Al", 0.05, 0.7554, 0.775], ["O", 0.5547, 0.782, 0.6778], ["Al", 0.5079, 0.8969, 0.6435], ["O", 0.4726, 0.127, 0.8886], ["O", 0.398, 0.2791, 0.584], ["O", 0.0032, 0.3947, 0.8335], ["O", 0.2613, 0.7456, 0.4755], ["O", 0.0423, 0.017, 0.4659], ["Al", 0.7469, 0.7572, 0.5188], ["O", 0.4036, 0.8419, 0.7401], ["Al", 0.7144, 0.9532, 0.5659], ["O", 0.1771, 0.4075, 0.8859], ["Al", 0.6601, 0.5856, 0.8461], ["Al", 0.2918, 0.7312, 0.6221], ["O", 0.0375, 0.7618, 0.5046], ["O", 0.1993, 0.9803, 0.7194], ["O", 0.9993, 0.1062, 0.7542], ["Al", 0.0762, 0.9734, 0.7515], ["O", 0.3087, 0.4595, 0.9616], ["O", 0.5281, 0.0194, 0.466], ["Ca", 0.311, 0.2709, 0.9056], ["Ca", 0.3423, 0.8929, 0.8001], ["Al", 0.7914, 0.6195, 0.6301], ["O", 0.1331, 0.8506, 0.8939], ["Ca", 0.7688, 0.6343, 0.7486], ["Al", 0.5497, 0.7969, 0.7311], ["O", 0.5456, 0.5082, 0.8187], ["O", 0.124, 0.8893, 0.7956], ["Ca", 0.6904, 0.3686, 0.6575], ["O", 0.5306, 0.2725, 0.7988], ["Al", 0.0185, 0.7511, 0.9091], ["Al", 0.5349, 0.7217, 0.579], ["O", 0.3919, 0.8659, 0.4315], ["O", 0.5257, 0.2605, 0.5161], ["Al", 0.5893, 0.6244, 0.6681]]}, "definitions": "The barrier for holes is the channel's valence edge less the insulator's, and that for electrons is the insulator's conduction edge less the channel's. By our own rule, the glass's valence edge passes over one filled level for every 20 anions, which in oxides usually puts it 0.2 to 0.7 eV under the highest, and with nitrogen can put it further. Its conduction edge passes over up to as many empty levels that are spread over fewer than ten atoms.", "run_times": ["r²SCAN and HSE06 on the channel's crystal in our DFT code (8 atoms): 227 s on 16 vCPUs (AMD EPYC).", "melt, quench and vibrations of the glass with PET-MAD, 6 runs (120 atoms): 1,281 to 2,503 s each on 4 vCPUs (AMD EPYC, Intel Xeon).", "r²SCAN relaxation of the glass in our DFT code, 6 runs (120 atoms): 113 to 518 s each on 16 vCPUs (AMD EPYC, Intel Xeon).", "levels of the glass in our DFT code, once with HSE06 and twice with dielectric-dependent PBE0, 6 runs (120 atoms): 210 to 281 s each on 16 vCPUs (AMD EPYC).", "melt and quench of the insulator on the channel with PET-MAD, 10 runs (245 atoms): 531 to 1,505 s each on 16 vCPUs (AMD EPYC, Intel Xeon).", "r²SCAN relaxation of the stack in our DFT code, 10 runs (245 atoms): 160 to 1,078 s each on 16 vCPUs (AMD EPYC, Intel Xeon)."]}